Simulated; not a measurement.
{"formula": "Ba2CoWO6", "space_group": "Fm-3m", "property": "phonon spectrum", "method": {"name": "harmonic phonons by finite displacements in r²SCAN+U", "program": "The DFT code for the forces and phonopy 4.13 for the interpolation, with our own scripts for the force constants and sums", "known_error": "In our tests of r²SCAN on magnetic insulators, mostly with a U, the highest optical frequency at Γ, without any longitudinal shift, was typically 1% from the measured one and at worst 35% (17 crystals), and the entropy, which lacks the spins' part, up to 22% too low (4)."}, "notes": ["The force constants are from frozen waves at 6 distinct wavevectors, on a superlattice that is at least 11 Å across.", "Its magnetic state has less symmetry than its space group, as has any distortion that comes with it, which can split modes, and where it makes two kinds of one named point, the softer is listed.", "The LO–TO splitting is from Born charges and ε∞ found by perturbation theory with PBEsol+U, on the crystal as relaxed in PBEsol+U, with a U of 3.32 eV on Co and 6.2 eV on W, so the longitudinal modes and the highest frequency are less sure than the rest.", "The sums over the modes are given whether or not the crystal survives to each temperature, and leave out anharmonicity, thermal expansion and the spins' part.", "An instability between the calculated wavevectors could be missed, as could a weak one to a uniform strain.", "The Debye temperature is that of a Debye spectrum with the same mean frequency, and can lie far from the usual one, which rests on the sound waves.", "The dispersion's lines are in the reciprocal axes of the conventional cell, and run from Γ up to the wave that doubles the primitive cell. A point with * is interpolated, which is least sure for the lowest branches, and can make a real mode imaginary. At ζ = 0 the longitudinal modes have their shift for that direction. The moments make some equivalent directions unlike. Each line is only one of those, and its indices don't say which.", "The values leave out spin–orbit coupling.", "The remaining notes are on the crystal's structure and ground state.", "In our tests on oxides, the gap in r²SCAN with a U missed measured ones by 0.5 eV on average, and was about as often too wide as too narrow.", "r²SCAN+U can choose the wrong magnetic order, or give one to a crystal that really has none."], "caution": "Some of these results are doubtful; see the notes after them.", "values": {"has_imaginary_modes": false, "highest_frequency_cm-1": 812, "optical_frequencies_at_gamma_cm-1": [120, 120, 121, 132, 132, 133, 133, 133, 133, 190, 212, 212, 266, 266, 276, 307, 309, 310, 428, 428, 432, 548, 549, 571, 571, 571, 812], "frequencies_at_zone_boundary_cm-1": {"L": [74, 75, 93, 100, 101, 116, 139, 142, 166, 174, 175, 185, 213, 223, 235, 239, 292, 292, 321, 329, 415, 416, 434, 462, 496, 496, 599, 602, 728, 798], "X": [87, 87, 94, 95, 96, 129, 132, 142, 146, 156, 183, 197, 200, 241, 242, 280, 281, 302, 361, 363, 397, 399, 442, 465, 543, 557, 559, 571, 705, 791]}, "dispersion_cm-1": {"(ζ, 0, 0)": {"ζ = 0": [0, 0, 0, 120, 120, 121, 132, 133, 133, 133, 133, 144, 197, 212, 234, 266, 266, 276, 308, 310, 428, 428, 430, 432, 548, 549, 571, 571, 689, 812], "ζ = 1/2*": [63, 65, 102, 106, 107, 110, 132, 132, 145, 161, 176, 177, 196, 211, 222, 276, 277, 287, 326, 327, 420, 421, 436, 448, 546, 546, 565, 565, 701, 808], "ζ = 1": [87, 87, 94, 95, 96, 129, 132, 142, 146, 156, 183, 197, 200, 241, 242, 280, 281, 302, 361, 363, 397, 399, 442, 465, 543, 557, 559, 571, 705, 791]}, "(ζ, ζ, 0)": {"ζ = 0": [0, 0, 0, 120, 120, 121, 132, 133, 133, 133, 133, 144, 190, 212, 236, 266, 266, 276, 307, 310, 428, 428, 431, 432, 548, 549, 571, 571, 690, 812], "ζ = 1/2*": [64, 80, 93, 104, 111, 120, 135, 141, 156, 174, 181, 185, 209, 211, 228, 264, 288, 311, 316, 343, 399, 420, 447, 451, 494, 545, 564, 601, 717, 800], "ζ = 1": [87, 87, 94, 95, 96, 129, 132, 142, 146, 156, 183, 197, 200, 241, 242, 280, 281, 302, 361, 363, 397, 399, 442, 465, 543, 557, 559, 571, 705, 791]}, "(ζ, ζ, ζ)": {"ζ = 0": [0, 0, 0, 120, 120, 121, 132, 133, 133, 133, 133, 144, 192, 212, 235, 266, 266, 276, 307, 309, 428, 428, 430, 432, 548, 549, 571, 571, 689, 812], "ζ = 1/4*": [47, 49, 99, 105, 113, 114, 135, 136, 140, 157, 160, 161, 203, 220, 230, 256, 284, 288, 310, 311, 424, 426, 429, 449, 517, 520, 588, 591, 706, 808], "ζ = 1/2": [74, 75, 93, 100, 101, 116, 139, 142, 166, 174, 175, 185, 213, 223, 235, 239, 292, 292, 321, 329, 415, 416, 434, 462, 496, 496, 599, 602, 728, 798]}}, "density_of_states": {"bin_width_cm-1": 50, "percent_of_modes": [1, 11, 16, 13, 9, 8, 7, 3, 9, 4, 5, 7, 0, 0, 3, 2, 1]}, "mean_frequency_cm-1": 305, "mean_frequency_by_element_cm-1": {"Ba": 111, "Co": 192, "W": 196, "O": 407}, "debye_temperature_of_the_mean_frequency_K": 585, "widest_gap_cm-1": 83, "branch_groups": [{"branches": 24, "range_cm-1": [0, 465], "kinetic_energy_percent": {"O": 51, "Ba": 25, "Co": 12, "W": 12}}, {"branches": 4, "range_cm-1": [493, 603], "kinetic_energy_percent": {"O": 97}}, {"branches": 1, "range_cm-1": [686, 730], "kinetic_energy_percent": {"O": 95}}, {"branches": 1, "range_cm-1": [788, 812], "kinetic_energy_percent": {"O": 100}}], "zero_point_energy_meV_per_atom": 56.7, "vibrational_free_energy_meV_per_atom": {"50 K": 56, "100 K": 54, "200 K": 42, "298 K": 22, "600 K": -78, "1000 K": -267}, "vibrational_entropy_J_per_K_mol_atoms": {"50 K": 1.8, "100 K": 6.7, "200 K": 16.0, "298 K": 23.5, "600 K": 39.0, "1000 K": 51.3}, "isochoric_heat_capacity_J_per_K_mol_atoms": {"50 K": 4.2, "100 K": 10.1, "200 K": 17.0, "298 K": 20.3, "600 K": 23.5, "1000 K": 24.4}, "isochoric_specific_heat_at_298_K_J_per_g_K": 0.33, "mean_on_site_force_constant_N_per_m": {"Ba": 114, "Co": 139, "W": 601, "O": 187}, "rms_displacement_along_one_axis_at_298_K_Å": {"Ba": 0.077, "Co": 0.07, "W": 0.056, "O": 0.084}, "rms_displacement_along_one_axis_at_0_K_Å": {"Ba": 0.035, "Co": 0.04, "W": 0.026, "O": 0.058}}, "structure": {"cell": {"a": 8.126}, "sites": [["Ba", "8c", 0.25, 0.25, 0.25], ["Co", "4a", 0, 0, 0], ["W", "4b", 0.5, 0.5, 0.5], ["O", "24e", 0.2627, 0, 0]], "relaxed_in": "r²SCAN+U (U = 2.3 eV on Co and 3 eV on W)", "starting_structure": "a measured one from the Crystallography Open Database"}, "measured": ["The measured highest Raman-active phonon that isn't an LO mode is 800 cm⁻¹, by Raman scattering (Liegeois-Duyckaerts and Tarte, Spectrochimica Acta Part A, 1974).", "A measured frequency includes anharmonicity, which a harmonic one leaves out, and a mode that the measurement doesn't see can lie higher."], "ground_state": {"method": "r²SCAN+U", "program": "dft", "energy_above_hull_meV_per_atom": 0, "magnetic_order": "antiferromagnetic"}, "notes_on_the_results": {"notes": ["The optical frequencies at Γ are without the shift of the longitudinal modes, which takes none above the highest.", "The zone's boundary is listed only where a wave doubles the cell. The softest mode there has 58% of its kinetic energy on Ba, 31% on W and 10% on O, and moves the atoms mostly across the wavevector. Ba moves furthest.", "The forces are those of its calculated antiferromagnetic order at 0 K.", "Its d or f orbitals are ordered, and how its modes split depends on which of their states the search found."]}, "run_times": {"this_property": ["r²SCAN+U single point, 85 runs (spin-polarised): from 18 s (20 atoms, 64 k-points) to 99 s (40 atoms, 32 k-points) on 16 vCPUs (AMD EPYC), summing to 86 min.", "PBEsol+U single point, 4 runs (20 atoms, spin-polarised): from 11 s (24 k-points, light settings) to 22 s (32 k-points) on 4 vCPUs (AMD EPYC), summing to 67 s.", "PBEsol+U search for the lowest filling of the orbitals, 2 runs (20 atoms, 15 k-points, spin-polarised, light settings): 9 to 72 s each on 4 vCPUs (AMD EPYC).", "PBEsol+U relaxation, 2 runs (20 atoms, spin-polarised): 18 s (32 k-points, 7 steps) and 21 s (160 k-points, 2 steps) on 16 vCPUs (AMD EPYC).", "PBEsol+U single point with band energies, 4 runs (20 atoms, 160 k-points, spin-polarised): from 23 s (bands at 10 k-points) to 27 s (bands at 91 k-points) on 16 vCPUs (AMD EPYC), summing to 99 s.", "PBEsol+U DFPT permittivity and Born charges with their ground state (20 atoms, 64 k-points, 64-point k-mesh for the field's response in a reduced basis, spin-polarised): 3.6 min on 16 vCPUs (AMD EPYC).", "phonopy, phonon spectrum and thermal properties from given force constants (10 atoms): 3 s on 4 vCPUs (AMD EPYC).", "phonopy, phonon density of states from given force constants (10 atoms): 2 s on 4 vCPUs (AMD EPYC).", "phonopy, phonon dispersion from given force constants (10 atoms): 2 s on 4 vCPUs (AMD EPYC).", "Together these used 25 vCPU-hours."]}}